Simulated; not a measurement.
{"formula": "HfGe2O6", "space_group": "C2/c", "property": "point defect", "of": {"defect": "F on O's site", "site": ["O", "8f", 0.134, 0.4913, 0.953]}, "method": {"name": "HSE06 supercell at one k-point, with the atoms held where r²SCAN left them after a search in PBEsol, and corrected for its size", "program": "VASP 6.6.1, with our DFT code for the band gap and the permittivities, and pydefect 0.10.1 for the correction", "known_error": "Twenty donors' levels were 0.13 eV from measured ones on average, but the eight deeper than 0.1 eV were 0.3 off and the worst 1.2."}, "notes": ["The study in r²SCAN has these doubts. A charge more negative than −1 would be unusual for this defect, and isn't counted. Its last electrons may be trapped on the host's atoms beside it. Whether a charge more negative than −1 is stable isn't known, since that turns on an energy that this method can't give. The hybrid ran only on its structures, so a level beside a charge of −2 isn't settled here either.", "The remaining notes are on the crystal's structure and ground state.", "The gap in r²SCAN is typically 20 to 30% too narrow, by our tests."], "caution": "Some of these results are doubtful; see the notes after them.", "structure": {"cell": {"a": 10.187, "b": 9.296, "c": 5.649, "beta": 109.46}, "sites": [["Hf", "4e", 0, 0.107, 0.25], ["Ge", "8f", 0.2012, 0.417, 0.2505], ["O", "8f", 0.1147, 0.0627, 0.6298], ["O", "8f", 0.134, 0.4913, 0.953], ["O", "8f", 0.1456, 0.2405, 0.2303]], "relaxed_in": "r²SCAN", "starting_structure": "a calculated one from the Alexandria database"}, "values": {"host_band_gap_eV": 5.96, "stable_charges": [1, -1], "further_charges_may_be_stable": true, "transition_levels": [{"charges": "+1/-1", "above_valence_band_eV": 4.16, "below_conduction_band_eV": 1.81}]}, "ground_state": {"method": "r²SCAN", "program": "our DFT code", "energy_above_hull_meV_per_atom": 63, "magnetic_order": "none"}, "notes_on_the_results": {"notes": ["Charges from +1 to −3 were calculated, in a supercell of 72 atoms whose images lie 10.2 Å apart. There, at one mean-value k-point, away from Γ, VASP relaxed 24 defect structures with PBEsol, and then, with r²SCAN, the best at each charge that the defect held. A relaxation stops, often at its first step in the second functional, once it is predicted to gain under 4 meV more in the first or 8 meV in the second, and that gain is counted. One that runs out of steps may have up to 50 meV left. The size correction (after Kumagai and Oba) uses a static permittivity of 7.5 to 9.1 by axis. Of three sites it is on the one that is lowest at a charge of +1, by 0.01 and 0.52 eV in PBEsol. Its other charges were started only there, and on another site its levels may differ.", "VASP then ran HSE06 on five of the defect's structures and on the perfect cell, with the atoms held. Those are the states that were stable in r²SCAN or might become so, and the hybrid hasn't tested any other charge. The valence-band top is the perfect cell's highest level, moved by r²SCAN's step from its k-point to the true top, and the gap of 6.0 eV is HSE06's by our DFT code. These values leave out spin–orbit coupling, which hardly changes the ground state's gap.", "As the Fermi level rises through the gap, the defect's charge seems to go from +1 to −1, then −2, then −3. (+1/−1) lies 4.16 eV above the valence-band top and 1.81 eV below the conduction-band bottom. It takes more than one electron at once (negative U), and there the charge 0 lies 0.89 eV higher. (−1/−2) isn't settled, and came out 5.10 eV above the valence-band top and 0.86 eV below the conduction-band bottom. (−2/−3) isn't settled, and came out 5.13 eV above the valence-band top and 0.83 eV below the conduction-band bottom.", "Counting from the valence-band top, the study from r²SCAN's energies, in the same gap, has (+1/−1) at 3.99 eV; (−1/−2) at 5.02 eV; (−2/−3) at 5.12 eV. Not all of that study's levels are settled.", "At a charge of +1, it has 2 Ge at 1.80 to 2.19 Å, where O had 2 Ge at 1.74 Å, and lies 0.3 Å off the site. At a charge of −1, it has 1 Ge at 1.98 Å, 1 Hf at 2.18 Å and 1 O at 2.34 Å, where O had 2 Ge at 1.74 Å (of which 1 Ge is now 3.19 Å away), and lies 2.2 Å off the site, and 2 O atoms have moved 0.6 to 0.8 Å off their sites. At a charge of −2, with one unpaired electron and 54% of the atoms' spin on two Ge, it has 1 Hf at 2.04 Å, 1 Ge at 2.19 Å and 1 O at 2.42 Å, where O had 2 Ge at 1.74 Å (of which 1 Ge is now 3.50 Å away), and lies 2.4 Å off the site, and one O atom has moved 0.8 Å away from the defect's site. At a charge of −3, it has 1 Hf at 2.00 Å and 1 Ge at 2.27 Å, where O had 2 Ge at 1.74 Å (of which 1 Ge is now 3.79 Å away), and lies 2.5 Å off the site, and one O atom has moved 0.9 Å away from the defect's site.", "At a charge of −1, −2 and −3 it has moved so far that it is really an interstitial beside a vacancy. Only the nearest neighbours are listed, so longer bonds may be left out.", "HSE06 often makes so wide a gap too narrow, by a few tenths of an eV or, in the widest, by over 2 eV, so levels may lie further from one edge or both than is given, and one just inside the true gap may be missed."]}, "run_times": {"this_property": ["Our DFT code, r²SCAN single point (18 atoms, 36 k-points): 16 s on 4 vCPUs (Intel Xeon Platinum 8259CL).", "Our DFT code, HSE06 single point (18 atoms, 24 k-points): 44 s on 16 vCPUs (AMD EPYC).", "Our DFT code, r²SCAN single point with band energies (18 atoms, 75 k-points, bands at 4 k-points): 16 s on 4 vCPUs (AMD EPYC).", "Our DFT code, r²SCAN DFPT Γ-point phonons, permittivity and Born charges with their ground state (18 atoms, 36 k-points, further k-points of its own for the field's response): 46 s on 16 vCPUs (AMD EPYC).", "pydefect, finite-size charge corrections, 30 runs: 2 to 4 s each on 4 vCPUs (AMD EPYC), summing to 82 s.", "Its runs, timed or not, include those on the perfect crystal, and the semilocal search for the defect's structures."]}}